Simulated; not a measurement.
{"formula": "CaLu2O4", "space_group": "Pnma", "property": "surface energy and band edges", "of": {"face": "(1 0 1)", "terminations": ["O (out of CaO2), with Lu at 1.51 Å beneath it as cut", "O, with O at 0.13 Å, Lu at 0.27 Å, O at 0.52 Å, CaO (out of CaO2) at 0.89 Å and Lu at 1.41 Å beneath it as cut"]}, "method": {"name": "r²SCAN on a slab", "program": "dft"}, "notes": ["Those differ slightly, which adds to the error of any difference between the runs, and can by itself fail a check.", "The cut isn't flat, but goes round some atoms.", "The cut breaks 16.2 Ca–O (2.47 to 2.86 Å) and 8.1 Lu–O (2.17 to 2.19 Å) bonds per nm², for the two new faces together.", "The slab's two sides differ, so its energy and stress are their means, and any pair of numbers is in the order of the terminations.", "The slab is bare and stoichiometric. A learned potential (PET-OMat) chose its cut.", "The remaining notes are on the crystal's structure and ground state.", "The gap in r²SCAN is typically 20 to 30% too narrow, by our tests."], "caution": "Some of these results are doubtful; see the notes after them.", "values": {"mean_surface_energy_J_per_m2": null, "ionisation_energy_eV": null, "electron_affinity_eV": null}, "structure": {"cell": {"a": 9.692, "b": 3.285, "c": 11.549}, "sites": [["Ca", "4c", 0.2454, 0.25, 0.1489], ["Lu", "4c", 0.0769, 0.25, 0.8895], ["Lu", "4c", 0.0786, 0.25, 0.3876], ["O", "4c", 0.0781, 0.25, 0.5801], ["O", "4c", 0.2866, 0.25, 0.8185], ["O", "4c", 0.3685, 0.25, 0.5214], ["O", "4c", 0.491, 0.25, 0.2858]], "relaxed_in": "r²SCAN", "starting_structure": "a measured one from the Crystallography Open Database", "slab": {"atoms": 84, "thickness_A": 22.3, "surface_cell": {"a": 3.29, "b": 15.08, "gamma": 90.0}}}, "ground_state": {"method": "r²SCAN", "program": "dft", "energy_above_hull_meV_per_atom": 32, "magnetic_order": "none"}, "notes_on_the_results": {"notes": ["As cut, the slab has an electric field inside, from a polar cut or from charge that passes between its sides, and it wasn't relaxed. Another termination of this face needn't have one. Such a field tilts a slab's levels, and makes its energy depend on its thickness. So its figures are unreliable, and none is given as a value."], "on_the_method": {"known_error": "None applies, since it gives no value."}}, "run_times": {"this_property": ["The learned potential PET-OMat, first guess at the structure, which DFT may not use (28 atoms): 10 s on 4 vCPUs (AMD EPYC).", "The learned potential PET-OMat, screening and relaxations of candidate slabs, 4 runs: from 1.9 min (at most 128 atoms, 1 face) to 12 min (at most 128 atoms, 13 faces) on 16 vCPUs (AMD EPYC), summing to 21 min.", "r²SCAN relaxation in a fixed cell (28 atoms, 10 k-points, cell with vacuum, 5 steps): 70 s on 4 vCPUs (Intel Xeon 6975P-C).", "r²SCAN relaxation in a fixed cell, 4 runs (10 k-points, cell with vacuum): from 47 s (56 atoms, 6 steps) to 2.1 min (84 atoms, 8 steps) on 16 vCPUs (AMD EPYC), summing to 5.4 min.", "r²SCAN single point, 6 runs: from 14 s (28 atoms, 63 k-points) to 62 s (56 atoms, 8 k-points, cell with vacuum) on 4 vCPUs, summing to 3.5 min.", "r²SCAN single point, 7 runs: from 23 s (56 atoms, 14 k-points, cell with vacuum) to 7.1 min (84 atoms, 68 k-points, cell with vacuum) on 16 vCPUs (AMD EPYC), summing to 13 min.", "r²SCAN single point with band energies, 2 runs (bands at 23 k-points, cell with vacuum): 90 s (56 atoms, 21 k-points) and 3.4 min (84 atoms, 14 k-points) on 16 vCPUs (AMD EPYC).", "r²SCAN single point with band energies, 2 runs (28 atoms, bands at 1 k-point): 13 s (12 k-points) and 14 s (24 k-points) on 4 vCPUs (AMD EPYC).", "HSE06 single point (28 atoms, 12 k-points): 27 s on 16 vCPUs (Intel Xeon).", "HSE06 single point, 2 runs (8 k-points, cell with vacuum): 4.3 min (28 atoms) and 46 min (56 atoms) on 16 vCPUs (AMD EPYC).", "Together these used 26 vCPU-hours.", "These runs were for 4 cuts of its faces together."]}}